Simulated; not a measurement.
{"series": "Guests on O's site in Nb2O5 (C2/c)", "what_changes": "the guest", "about": "These values are gathered from the members' own records, and the series may have further members that aren't given here. A pair of members is compared in the methods that have both. The methods disagree on it if two put it in opposite orders, each by more than any stated margin, and it's otherwise too close to tell if one is within that margin. Signs are counted likewise. A percentage is null where the mean size is within the margin. Agreement between methods doesn't show that they're right.", "quantities": [{"quantity": "the donor level, at which it stops being positive, in eV below the conduction-band bottom", "methods_and_checks": ["Each member is one guest atom in a supercell at one k-point, corrected for the cell's size, and usually by a larger cell in r²SCAN, which in narrow gaps has four. With VASP its structures were searched for in PBEsol and relaxed in r²SCAN, with rVV10 where that is named. The hybrids HSE06 and DD-RSH-CAM, in our DFT code, start mainly from those and from each other's, and r²SCAN's levels are set against HSE06's band edges, so the three aren't independent. Spin–orbit coupling is left out. Where an element has several sites, members may be on different ones. A value that isn't settled is left out, and the members' own records have further doubts. On 104 measured levels r²SCAN was 14% of the gap off on average, which passed our mark. It missed on 3d metals on a site and in Ge. On 105 measured levels HSE06 was 13% of the gap off on average, which passed our mark. It missed on 3d metals on a site, on interstitials and in Ge. On 98 measured levels DD-RSH-CAM was 16% of the gap off on average, which passed our mark. It missed on 3d metals on a site, on interstitials, in Ge, on single acceptors, on interstitial hydrogen and on 3d metals. The tests of the method as it's run here weren't blind: the calculation, and our rules for which values count, were refined after results on those cases had been seen, though nothing was fitted to them. In earlier blind tests against measurement, all three passed our mark on hydrogen and missed it on single donors, and r²SCAN passed it on 3d metals and missed it on single acceptors. A level in the gap is never negative, so the tally of signs says nothing here."], "members": [{"member": "H", "note": "It rests on a trapped carrier's orbital in r²SCAN.", "r²SCAN": 0.5, "HSE06": 0.41, "DD-RSH-CAM": 0.71}, {"member": "B", "note": "None is counted, though there may be one, in r²SCAN. It isn't settled in HSE06 and DD-RSH-CAM."}, {"member": "C", "note": "It is (+1/−2) in each method.", "r²SCAN": 0.8, "HSE06": 0.75, "DD-RSH-CAM": 0.91}, {"member": "F", "note": "It rests on a trapped carrier's orbital in r²SCAN.", "r²SCAN": 0.46, "HSE06": 0.3, "DD-RSH-CAM": 0.6}, {"member": "Si", "note": "None is counted, though there may be one, in r²SCAN. It isn't settled in HSE06 and DD-RSH-CAM."}, {"member": "P", "note": "It is (+4/−1) in r²SCAN and HSE06. It rests on a trapped carrier's orbital in r²SCAN. It isn't settled in DD-RSH-CAM.", "r²SCAN": 0.72, "HSE06": 0.66}, {"member": "S", "note": "It is (+4/0) in each method.", "r²SCAN": 1.52, "HSE06": 1.37, "DD-RSH-CAM": 1.47}, {"member": "Cl", "note": "It rests on a trapped carrier's orbital in r²SCAN.", "r²SCAN": 0.56, "HSE06": 0.49, "DD-RSH-CAM": 0.79}, {"member": "As", "note": "It is (+3/−1) in r²SCAN. It isn't settled in HSE06 and DD-RSH-CAM.", "r²SCAN": 0.54}, {"member": "Se", "note": "It is (+2/0) in r²SCAN and HSE06. It is (+4/0) in DD-RSH-CAM.", "HSE06": 1.26, "DD-RSH-CAM": 1.39}, {"member": "Br", "note": "It rests on a trapped carrier's orbital in r²SCAN.", "r²SCAN": 0.33, "HSE06": 0.22, "DD-RSH-CAM": 0.49}]}, {"quantity": "the acceptor level, at which it turns negative, in eV above the valence-band top", "methods_and_checks": ["Each member is one guest atom in a supercell at one k-point, corrected for the cell's size, and usually by a larger cell in r²SCAN, which in narrow gaps has four. With VASP its structures were searched for in PBEsol and relaxed in r²SCAN, with rVV10 where that is named. The hybrids HSE06 and DD-RSH-CAM, in our DFT code, start mainly from those and from each other's, and r²SCAN's levels are set against HSE06's band edges, so the three aren't independent. Spin–orbit coupling is left out. Where an element has several sites, members may be on different ones. A value that isn't settled is left out, and the members' own records have further doubts. On 104 measured levels r²SCAN was 14% of the gap off on average, which passed our mark. It missed on 3d metals on a site and in Ge. On 105 measured levels HSE06 was 13% of the gap off on average, which passed our mark. It missed on 3d metals on a site, on interstitials and in Ge. On 98 measured levels DD-RSH-CAM was 16% of the gap off on average, which passed our mark. It missed on 3d metals on a site, on interstitials, in Ge, on single acceptors, on interstitial hydrogen and on 3d metals. The tests of the method as it's run here weren't blind: the calculation, and our rules for which values count, were refined after results on those cases had been seen, though nothing was fitted to them. In earlier blind tests against measurement, all three passed our mark on hydrogen and missed it on single donors, and r²SCAN passed it on 3d metals and missed it on single acceptors. A level in the gap is never negative, so the tally of signs says nothing here."], "members": [{"member": "H", "note": "None is counted, though there may be one, in each method."}, {"member": "B", "note": "None is counted, though there may be one, in r²SCAN. It isn't settled in HSE06 and DD-RSH-CAM."}, {"member": "C", "note": "It is (+1/−2) in each method.", "r²SCAN": 3.26, "HSE06": 3.33, "DD-RSH-CAM": 3.9}, {"member": "F", "note": "None is counted, though there may be one, in each method."}, {"member": "Si", "note": "None is counted, though there may be one, in r²SCAN. It isn't settled in HSE06 and DD-RSH-CAM."}, {"member": "P", "note": "It is (+4/−1) in r²SCAN and HSE06. It rests on a trapped carrier's orbital in r²SCAN. It isn't settled in DD-RSH-CAM.", "r²SCAN": 3.34, "HSE06": 3.42}, {"member": "S", "note": "None is counted, though there may be one, in each method."}, {"member": "Cl", "note": "None is counted, though there may be one, in r²SCAN and HSE06.", "DD-RSH-CAM": 4.57}, {"member": "As", "note": "It is (+3/−1) in r²SCAN. It isn't settled in HSE06 and DD-RSH-CAM.", "r²SCAN": 3.52}, {"member": "Se", "note": "None is counted, though there may be one, in each method."}, {"member": "Br", "note": "None is counted, though there may be one, in each method."}], "agreement": {"margin": 0.05, "all methods": {"on_each_member's_sign": {"agree": 2, "disagree": 0}, "on_each_pair's_order": {"agree": 1, "disagree": 0}}, "HSE06 against r²SCAN": {"on_each_member's_sign": {"agree": 2, "disagree": 0}, "on_each_pair's_order": {"agree": 1, "disagree": 0}, "mean_difference": 0.075, "mean_absolute_difference_as_percent_of_the_mean_size": 2.3, "mean_absolute_difference_in_changes_between_members_as_percent_of_their_mean_size": 12.5}}}, {"quantity": "formation energy from the elements at 0 K, with the Fermi level in mid-gap, in eV", "methods_and_checks": ["The guest comes from its element at 0 K, and any atom that it replaces returns to its own, so no compound limits their chemical potentials. The Fermi level is in the middle of HSE06's gap, and each method has its own lowest charge there. The elements have r²SCAN's structures and magnetic orders in each method, but for weak moments and moves worth under 0.05 eV, and any change that r²SCAN found in a larger supercell is added in each. Unless it's noted otherwise, the r²SCAN and rev-vdW-DF2 values are VASP's, shifted by our DFT code's difference from it on single points in r²SCAN. The HSE06 value comes from the same code and supercells as its levels, with no dispersion forces. The rev-vdW-DF2 value comes from single points in VASP on r²SCAN's structures and spins, at each charge within 0.5 eV of the lowest in r²SCAN. HSE06's and rev-vdW-DF2's formation energies haven't been checked against measurements."], "members": [{"member": "H", "r²SCAN": 2.9, "HSE06": 2.68, "rev-vdW-DF2": 3.0}, {"member": "B", "note": "The shift of VASP's values is 0.23 eV upwards.", "r²SCAN": -2.46, "HSE06": -2.86, "rev-vdW-DF2": -1.89}, {"member": "C", "r²SCAN": 0.87, "HSE06": 0.24, "rev-vdW-DF2": 1.3}, {"member": "F", "r²SCAN": -1.93, "HSE06": -1.97, "rev-vdW-DF2": -1.67}, {"member": "Si", "note": "The shift of VASP's values is 0.20 eV upwards.", "r²SCAN": -4.03, "HSE06": -4.54, "rev-vdW-DF2": -3.23}, {"member": "P", "r²SCAN": -2.13, "HSE06": -2.9, "rev-vdW-DF2": -1.11}, {"member": "Cl", "r²SCAN": 1.62, "HSE06": 1.62, "rev-vdW-DF2": 1.59}, {"member": "As", "note": "The charge in mid-gap is +7 in r²SCAN, +5 in rev-vdW-DF2.", "r²SCAN": 0.71, "rev-vdW-DF2": 1.23}, {"member": "Br", "r²SCAN": 2.75, "HSE06": 2.53, "rev-vdW-DF2": 2.82}], "agreement": {"margin": 0.1, "all methods": {"on_each_member's_sign": {"agree": 9, "disagree": 0}, "on_each_pair's_order": {"agree": 33, "disagree": 1, "too_close_to_tell": 2}}, "rev-vdW-DF2 against r²SCAN": {"on_each_member's_sign": {"agree": 9, "disagree": 0}, "on_each_pair's_order": {"agree": 34, "disagree": 1, "too_close_to_tell": 1}, "mean_difference": 0.416, "mean_absolute_difference_as_percent_of_the_mean_size": 19.6, "mean_absolute_difference_in_changes_between_members_as_percent_of_their_mean_size": 14.1}, "HSE06 against r²SCAN": {"on_each_member's_sign": {"agree": 8, "disagree": 0}, "on_each_pair's_order": {"agree": 27, "disagree": 0, "too_close_to_tell": 1}, "mean_difference": -0.349, "mean_absolute_difference_as_percent_of_the_mean_size": 14.9, "mean_absolute_difference_in_changes_between_members_as_percent_of_their_mean_size": 10.6}}}, {"quantity": "its charge with the Fermi level in mid-gap", "methods_and_checks": ["Each member is one guest atom in a supercell at one k-point, corrected for the cell's size, and usually by a larger cell in r²SCAN, which in narrow gaps has four. With VASP its structures were searched for in PBEsol and relaxed in r²SCAN, with rVV10 where that is named. The hybrids HSE06 and DD-RSH-CAM, in our DFT code, start mainly from those and from each other's, and r²SCAN's levels are set against HSE06's band edges, so the three aren't independent. Spin–orbit coupling is left out. Where an element has several sites, members may be on different ones. A value that isn't settled is left out, and the members' own records have further doubts. On 104 measured levels r²SCAN was 14% of the gap off on average, which passed our mark. It missed on 3d metals on a site and in Ge. On 105 measured levels HSE06 was 13% of the gap off on average, which passed our mark. It missed on 3d metals on a site, on interstitials and in Ge. On 98 measured levels DD-RSH-CAM was 16% of the gap off on average, which passed our mark. It missed on 3d metals on a site, on interstitials, in Ge, on single acceptors, on interstitial hydrogen and on 3d metals. The tests of the method as it's run here weren't blind: the calculation, and our rules for which values count, were refined after results on those cases had been seen, though nothing was fitted to them. In earlier blind tests against measurement, all three passed our mark on hydrogen and missed it on single donors, and r²SCAN passed it on 3d metals and missed it on single acceptors. In the tallies, a charge of 0 or two equal charges count as too close to tell."], "members": [{"member": "H", "r²SCAN": 1.0, "HSE06": 1.0, "DD-RSH-CAM": 1.0}, {"member": "B", "r²SCAN": 5.0, "HSE06": 5.0, "DD-RSH-CAM": 5.0}, {"member": "C", "r²SCAN": 6.0, "HSE06": 6.0, "DD-RSH-CAM": 6.0}, {"member": "F", "r²SCAN": 1.0, "HSE06": 1.0, "DD-RSH-CAM": 1.0}, {"member": "Si", "r²SCAN": 6.0, "HSE06": 6.0, "DD-RSH-CAM": 6.0}, {"member": "P", "r²SCAN": 7.0, "HSE06": 7.0, "DD-RSH-CAM": 7.0}, {"member": "Cl", "r²SCAN": 1.0, "HSE06": 1.0, "DD-RSH-CAM": 1.0}, {"member": "As", "r²SCAN": 7.0}, {"member": "Br", "r²SCAN": 1.0, "HSE06": 1.0, "DD-RSH-CAM": 1.0}], "agreement": {"all methods": {"on_each_member's_sign": {"agree": 8, "disagree": 0}, "on_each_pair's_order": {"agree": 21, "disagree": 0, "too_close_to_tell": 7}}, "HSE06 against r²SCAN": {"on_each_member's_sign": {"agree": 8, "disagree": 0}, "on_each_pair's_order": {"agree": 21, "disagree": 0, "too_close_to_tell": 7}, "mean_difference": 0.0, "mean_absolute_difference_as_percent_of_the_mean_size": 0.0, "mean_absolute_difference_in_changes_between_members_as_percent_of_their_mean_size": 0.0}, "DD-RSH-CAM against r²SCAN": {"on_each_member's_sign": {"agree": 8, "disagree": 0}, "on_each_pair's_order": {"agree": 21, "disagree": 0, "too_close_to_tell": 7}, "mean_difference": 0.0, "mean_absolute_difference_as_percent_of_the_mean_size": 0.0, "mean_absolute_difference_in_changes_between_members_as_percent_of_their_mean_size": 0.0}}}, {"quantity": "the distance from the guest to its nearest atom at that charge, in Å", "methods_and_checks": ["It is VASP's, in the first supercell, after a search in PBEsol, and wasn't checked against measurement. Each functional relaxes from the last one's structure, and stops once it's predicted to gain under 8 meV more (16 in r²SCAN, after its first step), so distances may be a few hundredths of an Å off its own minimum, or still the last one's."], "members": [{"member": "H", "r²SCAN": 1.94}, {"member": "B"}, {"member": "C"}, {"member": "F", "r²SCAN": 2.01}, {"member": "Si"}, {"member": "P"}, {"member": "Cl", "r²SCAN": 2.38}, {"member": "As"}, {"member": "Br", "r²SCAN": 2.52}]}]}